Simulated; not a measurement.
{"formula": "CsBr2", "space_group": "I4/mmm", "property": "orbital make-up of the electronic states", "method": {"name": "r²SCAN+rVV10, with Löwdin's projections of the states", "program": "our DFT code", "known_error": "In our tests on 61 crystals, our DFT code and VASP agreed within 0.05 eV on a centre and 1 point on a share nine times in ten, but another choice of orbitals often changes a share by 10 to 60% of itself, and typically moves a centre by 0.1 eV, or by 0.3 for an early metal's d and 0.7 for a metal's p."}, "notes": ["Our DFT code projects the states on free atoms' orbitals, made orthogonal by Löwdin's method, and our own script averages over energy, so counts and shares are approximate.", "A shell's centre is the mean energy of the middle 80% of its filled states, over all its element's atoms, and its marks are the means around their 10% and 90% points. Its count includes its share of the bonds, so a formally empty shell has one too.", "Energies are from the valence-band top, and states are counted down to −17 eV. A shell may have gaps between its marks, so its centre is a mean and needn't be a level. Weight in a distant band can pull a mark far out, and the centre too.", "The shares of the highest filled and the lowest empty state are means over any states that are degenerate with them. Those within 0.3 eV can differ, since a flatter band nearby can outweigh that state.", "The rest of the states lies in shells that aren't named, such as most elements' outer s, or in no orbital, as between the atoms. Most metals' empty p shells aren't projected on, so their neighbours' counts and shares take in part of that weight.", "The empty d shell of Cs isn't projected on, so the other atoms' shares take in part of that weight.", "These states are calculated without spin–orbit coupling, which would split Br 4p and Cs 5p.", "The remaining notes are on the crystal's structure and ground state.", "The gap of a halide in r²SCAN+rVV10 is typically 25 to 35% too narrow, by our tests."], "structure": {"cell": {"a": 4.834, "c": 21.786}, "sites": [["Cs", "4e", 0, 0, 0.1435], ["Br", "4e", 0, 0, 0.3086], ["Br", "4e", 0, 0, 0.4425]], "relaxed_in": "r²SCAN+rVV10", "starting_structure": "a calculated one from the Alexandria database"}, "values": {"filled_shells": {"Cs 5p": {"electrons_per_atom": 6.0, "centre_eV": -6.77, "lower_mark_eV": -6.9, "upper_mark_eV": -6.6}, "Br 4p": {"electrons_per_atom": 5.4, "centre_eV": -1.37, "lower_mark_eV": -3.7, "upper_mark_eV": -0.3}}, "shares_within_0.3_eV_of_the_valence_band_top_percent": {"Br 4p": 96, "the rest": 4}, "shares_within_0.3_eV_of_the_conduction_band_bottom_percent": {"Br 4p": 95, "the rest": 5}, "shares_of_the_highest_filled_state_percent": {"Br 4p": 95, "the rest": 5}, "shares_of_the_lowest_empty_state_percent": {"Br 4p": 90, "the rest": 10}}, "ground_state": {"method": "r²SCAN+rVV10", "program": "our DFT code", "energy_above_hull_meV_per_atom": 30, "magnetic_order": "none"}, "notes_on_the_results": {"notes": ["The highest energy at which Cs 5p holds most of the states is −6.61 eV, and the next band begins 2.10 eV above that.", "The remaining notes are on the crystal's structure and ground state.", "The crystal's relaxation began in space group P-1 with 6 atoms in the primitive cell, and ended within 0.03 Å of the higher symmetry of space group I4/mmm."]}, "run_times": {"this_property": ["Our DFT code, r²SCAN+rVV10 single point with density of states (6 atoms, 108 k-points, 720-point k-mesh for the density of states): 39 s on 16 vCPUs (Intel Xeon)."]}}